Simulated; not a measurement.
{"formula": "KSrP", "space_group": "Pnma", "property": "orbital make-up of the electronic states", "method": {"name": "r²SCAN+rVV10, with Löwdin's projections of the states", "program": "our DFT code", "known_error": "In our tests on 61 crystals, our DFT code and VASP agreed within 0.05 eV on a centre and 1 point on a share nine times in ten, but another choice of orbitals often changes a share by 10 to 60% of itself, and typically moves a centre by 0.1 eV, or by 0.3 for an early metal's d and 0.7 for a metal's p."}, "notes": ["Our DFT code projects the states on free atoms' orbitals, made orthogonal by Löwdin's method, and our own script averages over energy, so counts and shares are approximate.", "A shell's centre is the mean energy of the middle 80% of its filled states, over all its element's atoms, and its marks are the means around their 10% and 90% points. Its count includes its share of the bonds, so a formally empty shell has one too.", "Energies are from the valence-band top, and states are counted down to −17 eV. A shell may have gaps between its marks, so its centre is a mean and needn't be a level. Weight in a distant band can pull a mark far out, and the centre too.", "The shares of the highest filled and the lowest empty state are means over any states that are degenerate with them. Those within 0.3 eV can differ, since a flatter band nearby can outweigh that state.", "The empty d shell of Sr is projected on for the shares, and not for the counts.", "The d shell of Sr is wide enough to take in part of the neighbours' states, so its weight in the filled states can be too high.", "The remaining notes are on the crystal's structure and ground state.", "The gap in r²SCAN+rVV10 is typically 20 to 30% too narrow, by our tests."], "caution": "Some of these results are doubtful; see the notes after them.", "values": {"filled_shells": {"K 3p": {"electrons_per_atom": 6.0, "centre_eV": -14.17, "lower_mark_eV": -14.4, "upper_mark_eV": -14.0}, "P 3p": {"electrons_per_atom": 4.9, "centre_eV": -0.46, "lower_mark_eV": -1.2, "upper_mark_eV": -0.1}}, "shares_within_0.3_eV_of_the_valence_band_top_percent": {"P 3p": 82, "Sr 4d": 12, "the rest": 5}, "shares_within_0.3_eV_of_the_conduction_band_bottom_percent": {"Sr 4d": 48, "P 3p": 2, "the rest": 50}, "shares_of_the_highest_filled_state_percent": {"P 3p": 93, "Sr 4d": 1, "the rest": 6}, "shares_of_the_lowest_empty_state_percent": {"Sr 4d": 2, "the rest": 98}}, "structure": {"cell": {"a": 10.328, "b": 5.214, "c": 7.466}, "sites": [["K", "4c", 0.0973, 0.25, 0.0407], ["Sr", "4c", 0.139, 0.25, 0.534], ["P", "4c", 0.3674, 0.25, 0.8031]], "relaxed_in": "r²SCAN+rVV10", "starting_structure": "a calculated one from the Alexandria database"}, "ground_state": {"method": "r²SCAN+rVV10", "program": "our DFT code", "energy_above_hull_meV_per_atom": 27, "magnetic_order": "none"}, "notes_on_the_results": {"notes": ["The highest energy at which K 3p holds most of the states is −13.96 eV, and the next band begins 5.70 eV above that.", "The rest of the states lies in shells that aren't named, such as most elements' outer s, or in no orbital, as between the atoms. At the conduction-band bottom it is so large that the named shells are a poor description. Most metals' empty p shells aren't projected on, so their neighbours' counts and shares take in part of that weight.", "The remaining notes are on the crystal's structure and ground state.", "The crystal lies 27 meV per atom above another structure of this formula, one from OQMD in space group Pnma too but with its atoms arranged differently."]}, "run_times": {"this_property": ["Our DFT code, r²SCAN+rVV10 single point with density of states, 2 runs (12 atoms, 60 k-points, 528-point k-mesh for the density of states): 33 to 34 s each on 16 vCPUs (Intel Xeon).", "Of these, the runs added for the analysis of the shells (methods run: r²SCAN+rVV10) used 9.1 vCPU-minutes.", "Of these, the runs added for the analysis of the band edges (methods run: r²SCAN+rVV10) used 8.8 vCPU-minutes.", "A calculation may also rest on runs that weren't added for it."]}}